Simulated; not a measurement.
{"material": "amorphous Ga₀.₉Sn₀.₁O₁.₅₅ on GaN", "family": "amorphous insulators on GaN and silicon carbide", "design": {"channel": "GaN", "host": "Ga", "guest": "Sn", "share": 0.1, "nitrogen": 0}, "what": "one cell of amorphous Ga₀.₉Sn₀.₁O₁.₅₅", "formula": "Ga44Sn5O76", "method": "Quenched from the melt with the learned potential PET-MAD, which also gave the vibrations, and relaxed with its cell in r²SCAN (our DFT code). The gap with vibrations is from one snapshot, so its difference from the gap at rest is noisy. A gap is at Γ. It passes over one filled level for every 20 anions, and up to as many empty ones that are spread over fewer than ten atoms. The optical permittivity is from r²SCAN in VASP.", "check_against_measurements": {"summary": "Barriers for holes were compared with 18 photoemission values from three groups, mostly of simple oxides on GaN. A change of insulator within one group's values was 0.63 eV off, against 1.03 eV for predicting no change, but among the metal oxides alone it was hardly better than predicting no change. Barriers for electrons failed the same check (1.6 eV off, no better than no change), and oxynitrides, the interface's own dipole and the other properties are unchecked.", "properties": {"barrier for holes": {"bar": "missed, with an error in a change of 0.63 eV, where 0.5 was allowed and predicting no change gives 1.03", "least_change_taken_as_resolved": "0.65 eV"}}, "failed": {"barrier for electrons": "an error in a change of 1.63 eV, against a bar of 0.50 and 1.60 for predicting no change"}}, "known_limit": "Against 12 measured cases on GaN and SiC, ten of this method's conduction edges were within about 0.8 eV, as often high as low. MgO's was about 3 eV too low, and that of an oxide of Al and Ti 1.5 eV too high. So a change in the barrier for electrons between insulators was no better than predicting none.", "caveats": ["By our own rule, a cell is partly crystallised if its cations' strongest Bragg peak is over half a perfect crystal's. Glassy ones have 0.15 to 0.4 of it, and some lie between.", "The hybrid's gaps of these glasses can miss those of real films by about 2 eV either way. Silica's is 9.9 eV against a measured 8.9 (Afanas'ev and Stesmans, 2000), and MgO's barriers on GaN are 2.3 eV for holes and 0.1 for electrons, against a measured 1.2 and 2.8 (Supardan and colleagues, 2019)."], "quench_ps": 15.0, "partly_crystallised": false, "density_g_cm3": 5.534, "optical_permittivity_zz": 3.69, "gap_ev": {"r2scan": 2.385, "hse06": 3.51, "dielectric_dependent_pbe0": 4.456, "dielectric_dependent_pbe0_with_vibrations": 4.321}, "cations": {"Ga": {"anions_around": 4.659, "median_bond_angstrom": 1.901}, "Sn": {"anions_around": 6.2, "median_bond_angstrom": 2.097}}, "largest_force_left_ev_angstrom": 0.049, "structure_from_learned_potential": {"lattice_angstrom": [[11.356, 0.0, 0.0], [0.0, 11.356, 0.0], [0.0, 0.0, 11.356]], "sites_fractional": [["O", 0.2864, 0.9728, 0.8952], ["O", 0.6694, 0.409, 0.309], ["O", 0.7357, 0.8033, 0.2797], ["O", 0.0518, 0.8712, 0.8108], ["Ga", 0.9809, 0.908, 0.1758], ["Sn", 0.8806, 0.1978, 0.2107], ["Ga", 0.7187, 0.9533, 0.2164], ["Ga", 0.2125, 0.9862, 0.0416], ["O", 0.4952, 0.6724, 0.8339], ["O", 0.308, 0.7948, 0.7464], ["Ga", 0.3297, 0.0737, 0.5629], ["Ga", 0.8445, 0.6654, 0.0155], ["Sn", 0.4312, 0.0691, 0.2691], ["O", 0.8272, 0.7607, 0.8419], ["O", 0.9995, 0.402, 0.8107], ["O", 0.126, 0.6319, 0.4421], ["O", 0.6356, 0.0904, 0.6827], ["Ga", 0.5966, 0.723, 0.2681], ["Ga", 0.9926, 0.7249, 0.79], ["Ga", 0.974, 0.3664, 0.9671], ["O", 0.3633, 0.2135, 0.8555], ["Ga", 0.1158, 0.8025, 0.3834], ["Ga", 0.8867, 0.8464, 0.5591], ["Ga", 0.6448, 0.2132, 0.3067], ["O", 0.2788, 0.1801, 0.2668], ["Ga", 0.1635, 0.2755, 0.1664], ["Ga", 0.34, 0.3157, 0.3473], ["Ga", 0.6497, 0.4494, 0.6564], ["O", 0.0024, 0.6461, 0.9596], ["O", 0.0181, 0.7463, 0.2137], ["O", 0.6664, 0.2185, 0.9089], ["O", 0.2135, 0.0522, 0.6795], ["O", 0.2154, 0.5876, 0.1399], ["Ga", 0.7623, 0.4513, 0.159], ["O", 0.4858, 0.2289, 0.3468], ["Sn", 0.261, 0.6816, 0.61], ["O", 0.3642, 0.6416, 0.4566], ["O", 0.8646, 0.2058, 0.7292], ["Ga", 0.3458, 0.8118, 0.1571], ["Sn", 0.2534, 0.5695, 0.325], ["O", 0.7484, 0.4174, 0.7788], ["O", 0.0483, 0.9891, 0.051], ["O", 0.8807, 0.5593, 0.402], ["Ga", 0.3804, 0.819, 0.4249], ["Ga", 0.6703, 0.698, 0.8005], ["Ga", 0.6148, 0.1107, 0.0264], ["Ga", 0.9871, 0.1118, 0.6655], ["O", 0.0662, 0.1349, 0.8186], ["Ga", 0.1957, 0.9134, 0.7674], ["O", 0.4152, 0.2045, 0.6262], ["O", 0.2014, 0.3984, 0.2898], ["O", 0.2102, 0.8137, 0.0564], ["O", 0.2256, 0.831, 0.5151], ["O", 0.3466, 0.3521, 0.0945], ["O", 0.6754, 0.9594, 0.0571], ["O", 0.9471, 0.7925, 0.4154], ["O", 0.8666, 0.8259, 0.0656], ["O", 0.7092, 0.1942, 0.152], ["Ga", 0.7818, 0.8907, 0.9433], ["O", 0.6208, 0.6321, 0.4024], ["Ga", 0.2483, 0.4721, 0.0294], ["Ga", 0.7007, 0.3789, 0.925], ["Ga", 0.5511, 0.4858, 0.3933], ["O", 0.6636, 0.6179, 0.6585], ["O", 0.0994, 0.949, 0.3031], ["O", 0.3248, 0.9735, 0.1651], ["O", 0.6244, 0.4086, 0.0695], ["Ga", 0.6303, 0.7182, 0.5373], ["O", 0.4798, 0.1505, 0.1095], ["O", 0.2954, 0.3784, 0.4917], ["O", 0.2091, 0.159, 0.0428], ["O", 0.7931, 0.405, 0.5604], ["O", 0.5209, 0.0418, 0.898], ["O", 0.0515, 0.194, 0.2574], ["Ga", 0.9082, 0.3551, 0.6705], ["O", 0.8118, 0.6073, 0.1684], ["O", 0.2121, 0.3223, 0.7003], ["O", 0.1228, 0.6365, 0.7201], ["Ga", 0.1503, 0.3094, 0.5444], ["Ga", 0.1389, 0.4715, 0.7493], ["O", 0.3724, 0.9935, 0.4228], ["O", 0.8348, 0.4407, 0.0037], ["Ga", 0.3616, 0.2065, 0.0161], ["O", 0.2049, 0.159, 0.4807], ["O", 0.9327, 0.2161, 0.0304], ["O", 0.8685, 0.0164, 0.2266], ["O", 0.6074, 0.0407, 0.299], ["O", 0.3302, 0.532, 0.6703], ["Ga", 0.7429, 0.1323, 0.7925], ["Ga", 0.2195, 0.1821, 0.7855], ["O", 0.616, 0.8567, 0.7917], ["Ga", 0.9857, 0.5915, 0.5244], ["Ga", 0.4812, 0.4554, 0.1292], ["Ga", 0.1048, 0.696, 0.079], ["Ga", 0.5275, 0.663, 0.0039], ["O", 0.2467, 0.4925, 0.8728], ["O", 0.0055, 0.2436, 0.5719], ["O", 0.8372, 0.0266, 0.8784], ["Ga", 0.4834, 0.1305, 0.7607], ["Ga", 0.818, 0.3933, 0.3976], ["O", 0.7932, 0.2205, 0.3756], ["O", 0.5397, 0.4194, 0.5363], ["Ga", 0.1488, 0.0949, 0.3453], ["O", 0.4232, 0.4632, 0.2912], ["O", 0.9254, 0.7019, 0.6324], ["O", 0.2584, 0.7537, 0.2921], ["O", 0.7231, 0.8525, 0.5632], ["O", 0.4709, 0.824, 0.2788], ["Ga", 0.5924, 0.934, 0.6393], ["Ga", 0.3993, 0.3736, 0.6243], ["O", 0.5442, 0.6164, 0.1631], ["O", 0.4364, 0.985, 0.6867], ["O", 0.8858, 0.3759, 0.2381], ["Ga", 0.9777, 0.0861, 0.9434], ["O", 0.1084, 0.3838, 0.0548], ["O", 0.5031, 0.4115, 0.7582], ["Ga", 0.874, 0.6912, 0.2982], ["Ga", 0.4057, 0.5307, 0.8217], ["Sn", 0.4406, 0.8776, 0.8538], ["O", 0.4528, 0.8069, 0.0234], ["O", 0.6857, 0.6455, 0.9584], ["O", 0.422, 0.5346, 0.9965], ["O", 0.0458, 0.4553, 0.593], ["O", 0.9616, 0.979, 0.5911], ["O", 0.5031, 0.8174, 0.5441]]}, "structure_after_r2scan": {"lattice_angstrom": [[11.338, -0.012, -0.099], [-0.012, 11.446, -0.277], [-0.099, -0.277, 11.284]], "sites_fractional": [["O", 0.286, 0.9687, 0.8999], ["O", 0.6729, 0.4108, 0.3076], ["O", 0.7374, 0.8054, 0.2804], ["O", 0.0515, 0.8762, 0.8115], ["Ga", 0.981, 0.9083, 0.1758], ["Sn", 0.8818, 0.1983, 0.208], ["Ga", 0.7205, 0.952, 0.2169], ["Ga", 0.2133, 0.9813, 0.0456], ["O", 0.4918, 0.6751, 0.8354], ["O", 0.3068, 0.7949, 0.744], ["Ga", 0.3259, 0.0725, 0.5655], ["Ga", 0.8437, 0.6681, 0.0155], ["Sn", 0.4335, 0.072, 0.2749], ["O", 0.8253, 0.761, 0.8424], ["O", 0.9961, 0.4041, 0.8056], ["O", 0.1282, 0.634, 0.4429], ["O", 0.6327, 0.086, 0.6851], ["Ga", 0.5984, 0.7247, 0.273], ["Ga", 0.9918, 0.7287, 0.7918], ["Ga", 0.9733, 0.3563, 0.9593], ["O", 0.3621, 0.2126, 0.8591], ["Ga", 0.116, 0.8074, 0.3826], ["Ga", 0.8886, 0.8463, 0.5626], ["Ga", 0.6476, 0.2171, 0.3069], ["O", 0.2807, 0.1811, 0.272], ["Ga", 0.1605, 0.2751, 0.1643], ["Ga", 0.3445, 0.3215, 0.3431], ["Ga", 0.6466, 0.4514, 0.6552], ["O", 0.9997, 0.6496, 0.956], ["O", 0.0197, 0.7468, 0.2126], ["O", 0.6614, 0.2149, 0.9082], ["O", 0.2121, 0.0525, 0.683], ["O", 0.2126, 0.5836, 0.1386], ["Ga", 0.7669, 0.4503, 0.1559], ["O", 0.4904, 0.2341, 0.3494], ["Sn", 0.2576, 0.6795, 0.6054], ["O", 0.3643, 0.6404, 0.4556], ["O", 0.8596, 0.2024, 0.7298], ["Ga", 0.3476, 0.8122, 0.1596], ["Sn", 0.2526, 0.5718, 0.3213], ["O", 0.7433, 0.4096, 0.7755], ["O", 0.0493, 0.9855, 0.052], ["O", 0.8841, 0.5614, 0.4004], ["Ga", 0.3796, 0.8206, 0.4271], ["Ga", 0.6666, 0.6995, 0.803], ["Ga", 0.6137, 0.1103, 0.0284], ["Ga", 0.9867, 0.1153, 0.6645], ["O", 0.0646, 0.1437, 0.8219], ["Ga", 0.1954, 0.9151, 0.7646], ["O", 0.416, 0.2028, 0.6291], ["O", 0.2036, 0.4003, 0.2854], ["O", 0.2123, 0.8091, 0.0565], ["O", 0.2268, 0.8334, 0.5169], ["O", 0.3502, 0.3529, 0.0894], ["O", 0.6759, 0.9608, 0.0562], ["O", 0.9498, 0.7953, 0.4162], ["O", 0.8634, 0.828, 0.0686], ["O", 0.7095, 0.1959, 0.151], ["Ga", 0.7814, 0.892, 0.9439], ["O", 0.6246, 0.6326, 0.402], ["Ga", 0.2482, 0.4661, 0.025], ["Ga", 0.6969, 0.3744, 0.9217], ["Ga", 0.5545, 0.4871, 0.3927], ["O", 0.6609, 0.6171, 0.6594], ["O", 0.0999, 0.9499, 0.3021], ["O", 0.3244, 0.9723, 0.1718], ["O", 0.6251, 0.4092, 0.067], ["Ga", 0.6341, 0.7176, 0.5412], ["O", 0.479, 0.1479, 0.1148], ["O", 0.2947, 0.3696, 0.4913], ["O", 0.2103, 0.1543, 0.0471], ["O", 0.7955, 0.4122, 0.5597], ["O", 0.516, 0.0414, 0.9011], ["O", 0.0532, 0.1955, 0.2564], ["Ga", 0.897, 0.35, 0.6729], ["O", 0.8164, 0.6061, 0.1654], ["O", 0.2119, 0.3226, 0.7012], ["O", 0.1195, 0.6396, 0.718], ["Ga", 0.1472, 0.3075, 0.5441], ["Ga", 0.1352, 0.4749, 0.7442], ["O", 0.3752, 0.9946, 0.4248], ["O", 0.8356, 0.4307, 0.0001], ["Ga", 0.3621, 0.2008, 0.0194], ["O", 0.1962, 0.1532, 0.487], ["O", 0.9346, 0.2111, 0.0289], ["O", 0.8693, 0.0195, 0.2264], ["O", 0.6105, 0.0442, 0.2985], ["O", 0.3247, 0.5322, 0.6672], ["Ga", 0.7439, 0.1266, 0.7953], ["Ga", 0.2173, 0.1878, 0.7856], ["O", 0.6133, 0.8561, 0.7939], ["Ga", 0.9903, 0.5899, 0.5261], ["Ga", 0.4826, 0.4585, 0.1252], ["Ga", 0.1067, 0.6936, 0.0779], ["Ga", 0.5275, 0.664, 0.0055], ["O", 0.24, 0.5017, 0.8721], ["O", 0.0004, 0.2453, 0.5759], ["O", 0.8383, 0.0226, 0.8776], ["Ga", 0.4817, 0.1285, 0.764], ["Ga", 0.8219, 0.3982, 0.3958], ["O", 0.7982, 0.2269, 0.3743], ["O", 0.538, 0.4198, 0.5324], ["Ga", 0.1506, 0.0973, 0.3416], ["O", 0.4256, 0.4656, 0.2887], ["O", 0.9245, 0.7034, 0.631], ["O", 0.2586, 0.7548, 0.2934], ["O", 0.7255, 0.8512, 0.5706], ["O", 0.4712, 0.8221, 0.2831], ["Ga", 0.5883, 0.9318, 0.6421], ["Ga", 0.3993, 0.37, 0.6227], ["O", 0.5472, 0.6171, 0.1627], ["O", 0.4319, 0.9834, 0.6878], ["O", 0.8893, 0.3761, 0.236], ["Ga", 0.9833, 0.0787, 0.9413], ["O", 0.111, 0.3754, 0.0459], ["O", 0.5, 0.417, 0.7568], ["Ga", 0.8778, 0.6916, 0.2986], ["Ga", 0.3992, 0.5354, 0.8202], ["Sn", 0.4394, 0.8761, 0.8574], ["O", 0.4557, 0.809, 0.0279], ["O", 0.6856, 0.644, 0.9572], ["O", 0.4217, 0.5357, 0.9938], ["O", 0.0572, 0.4557, 0.5841], ["O", 0.9663, 0.9785, 0.5911], ["O", 0.5052, 0.8151, 0.5431]]}, "run_times": ["r²SCAN and HSE06 on the channel's crystal in our DFT code (4 atoms): 11 s on 16 vCPUs (Intel Xeon).", "melt, quench and vibrations of the glass with PET-MAD, 6 runs (125 atoms): 1,411 to 2,891 s each on 4 vCPUs (AMD EPYC, Intel Xeon).", "r²SCAN relaxation of the glass in our DFT code, 6 runs (125 atoms): 175 to 700 s each on 16 vCPUs (Intel Xeon).", "levels of the glass in our DFT code, once with HSE06 and twice with dielectric-dependent PBE0, 6 runs (125 atoms): 685 to 1,066 s each on 16 vCPUs (Intel Xeon).", "melt and quench of the insulator on the channel with PET-MAD, 10 runs (307 atoms): 1,466 to 2,590 s each on 16 vCPUs (AMD EPYC).", "r²SCAN relaxation of the stack in our DFT code, 10 runs (397 atoms): 302 to 937 s each on 16 vCPUs (AMD EPYC, Intel Xeon)."]}